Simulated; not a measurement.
{"material": "amorphous Hf₁O₁.₇₁N₀.₁₉ on monolayer WSe₂", "family": "amorphous insulators on monolayer channels", "design": {"channel": "WSe2", "host": "Hf", "guest": null, "share": 0.3, "nitrogen": 0.1}, "what": "one periodic stack of amorphous Hf₁O₁.₇₁N₀.₁₉ and monolayer WSe₂, with two interfaces", "formula": "Hf41W12H8N8O74Se24", "method": "A stack is periodic, with one perfect trigonal prismatic sheet of 12 formula units between the two faces of a film of the insulator. The film was melted and quenched alone by the learned potential PET-MAD, with every mass set to 25 u, and four hydrogens on each face, which extra anions balance (two H₂O in an oxide). Restraints kept it within 21 Å, the anions apart, and each hydrogen on an anion near its face. That potential, with D3's dispersion, laid the sheet on the film and set the stack's height. Then r²SCAN+rVV10 relaxed its atoms for up to about eight steps at Γ, and r²SCAN at one other k-point lined up the sheet and the film's middle by the potentials at their atoms. The insulator's edges are medians over 6 cells of the glass alone, which PET-MAD quenched and r²SCAN relaxed. They are from PBE0 with 1/ε∞ of exact exchange, in one snapshot of PET-MAD's zero-point and 300 K vibrations. The sheet is cut from the 2H crystal, as r²SCAN+rVV10 relaxes that. Its edges are the free sheet's in HSE06, each moved as spin–orbit coupling moves r²SCAN's. The code is our DFT code, but for the crystal, the spin–orbit shifts and the glass's ε∞, which are VASP's.", "check_against_measurements": {"summary": "This method failed its check, against 20 barriers for holes by photoemission on MoS₂ and WS₂ of one or more layers. A change of insulator was 1.31 eV off (root mean square), where 0.5 was allowed and predicting no change gives 1.28. The values were 1.0 eV off, and the worst, one each of TiO₂ and ZnO, 2.5 eV. Three changes of channel on silica were 0.95 eV off, against 0.57. Six conduction edges by internal photoemission were from 0.4 eV too low to 1.4 eV too high. These figures are from before hydrogen was tethered to the anions in the melt. The channel's gap, which the barrier for electrons subtracts, is unchecked, as are the density, the permittivity and the bonds.", "properties": {}}, "caveats": ["The barriers rest on the dipoles of the film's faces, which the potential and the assumed amount of hydrogen set, and the standard errors leave that out. The potential feels no long-range field, and nothing keeps a film unpolarised. So a stack's barriers are for the film's middle, between faces whose own can differ by 2 eV. An insulator that is grown on a sheet may meet it quite differently, and its screening of the sheet's gap isn't included.", "A stack has a gap if r²SCAN gives it over 0.3 eV at its one k-point. The others are averaged in, and the mean is unsound if they are the majority.", "By our own rule, a cell is partly crystallised if its cations' strongest Bragg peak is over half a perfect crystal's. Glassy ones have 0.15 to 0.4 of it, and some lie between.", "The hybrid's gaps of these glasses can miss those of real films by about 2 eV either way. Silica's is 9.9 eV against a measured 8.9 (Afanas'ev and Stesmans, 2000).", "The quick quench leaves defects in some films, such as molecules of water, or silicon with under four anions."], "this_stack": {"electron_barrier_ev": 1.187, "hole_barrier_ev": 2.345, "r2scan_gap_at_one_k_point_ev": 2.297}, "mean_of_all_stacks": {"electron_barrier_ev": 1.568, "hole_barrier_ev": 1.964, "percent_with_a_gap": 100.0}, "partly_crystallised": false, "strongest_bragg_peak_of_the_cations": 0.302, "closest_pair_across_without_hydrogen": {"atoms": "Se–O", "angstrom": 3.06}, "hydrogens_on_no_anion": 0, "quench_ps": 14.1, "structure_from_learned_potential": {"lattice_angstrom": [[11.424, 0.0, 0.0], [-5.712, 9.894, 0.0], [0.0, 0.0, 24.135]], "sites_fractional": [["W", 0.1514, 0.6635, 0.0721], ["Se", 0.8197, 0.331, 0.0033], ["Se", 0.8174, 0.3301, 0.1413], ["W", 0.3171, 0.996, 0.0718], ["Se", 0.9856, 0.6641, 0.0031], ["Se", 0.9853, 0.664, 0.1414], ["W", 0.151, 0.1637, 0.0731], ["Se", 0.8189, 0.8312, 0.0037], ["Se", 0.8189, 0.8307, 0.1416], ["W", 0.318, 0.4974, 0.0729], ["Se", 0.9843, 0.1633, 0.0047], ["Se", 0.9845, 0.1635, 0.1421], ["W", 0.4846, 0.8303, 0.0722], ["Se", 0.1516, 0.4963, 0.0036], ["Se", 0.1516, 0.4978, 0.1417], ["W", 0.4855, 0.3328, 0.072], ["Se", 0.1511, 0.9976, 0.0035], ["Se", 0.1519, 0.9966, 0.1413], ["W", 0.6525, 0.6646, 0.0726], ["Se", 0.3168, 0.3304, 0.004], ["Se", 0.319, 0.331, 0.1415], ["W", 0.8184, 0.997, 0.073], ["Se", 0.485, 0.6633, 0.0038], ["Se", 0.4854, 0.6646, 0.1413], ["W", 0.6531, 0.1644, 0.0717], ["Se", 0.3183, 0.8301, 0.0031], ["Se", 0.318, 0.8303, 0.1406], ["W", 0.8196, 0.4976, 0.0724], ["Se", 0.4852, 0.1641, 0.0035], ["Se", 0.4853, 0.1658, 0.139], ["W", 0.985, 0.8301, 0.0724], ["Se", 0.6537, 0.499, 0.0038], ["Se", 0.6524, 0.4976, 0.1413], ["W", 0.9849, 0.3306, 0.0729], ["Se", 0.6523, 0.9968, 0.0034], ["Se", 0.6509, 0.9972, 0.1409], ["O", 0.5676, 0.4507, 0.767], ["Hf", 0.6021, 0.3244, 0.3907], ["Hf", 0.9279, 0.9017, 0.5094], ["O", 0.7364, 0.1198, 0.511], ["O", 0.1883, 0.8894, 0.3254], ["Hf", 0.2162, 0.7543, 0.3753], ["N", 0.6525, 0.2477, 0.8046], ["O", 0.2309, 0.3784, 0.7811], ["O", 0.0203, 0.0213, 0.3408], ["O", 0.1468, 0.3221, 0.6706], ["Hf", 0.981, 0.4258, 0.5838], ["O", 0.7557, 0.1974, 0.7072], ["O", 0.8406, 0.7694, 0.3227], ["O", 0.2031, 0.6956, 0.4565], ["N", 0.165, 0.0591, 0.6799], ["O", 0.1359, 0.893, 0.5819], ["O", 0.576, 0.7915, 0.6306], ["O", 0.5473, 0.4598, 0.5981], ["Hf", 0.326, 0.003, 0.7265], ["O", 0.7651, 0.4671, 0.4538], ["O", 0.3364, 0.1656, 0.7777], ["O", 0.4254, 0.5788, 0.5509], ["Hf", 0.1375, 0.2565, 0.5038], ["O", 0.2309, 0.3366, 0.3381], ["Hf", 0.1537, 0.4168, 0.3875], ["O", 0.5973, 0.0231, 0.6033], ["Hf", 0.0136, 0.856, 0.3709], ["O", 0.78, 0.9977, 0.2697], ["N", 0.7454, 0.0276, 0.3982], ["Hf", 0.3188, 0.4322, 0.6105], ["O", 0.8426, 0.5066, 0.5628], ["Hf", 0.933, 0.1873, 0.6954], ["Hf", 0.7834, 0.0287, 0.5853], ["N", 0.4254, 0.1689, 0.6648], ["O", 0.0449, 0.1331, 0.7545], ["O", 0.0172, 0.3837, 0.7372], ["Hf", 0.4047, 0.7714, 0.7976], ["O", 0.8445, 0.155, 0.7889], ["O", 0.0142, 0.5673, 0.6486], ["O", 0.7311, 0.8655, 0.5357], ["O", 0.9566, 0.4706, 0.2707], ["Hf", 0.6361, 0.0731, 0.772], ["N", 0.8301, 0.9867, 0.6696], ["O", 0.2111, 0.6495, 0.7625], ["O", 0.4174, 0.8984, 0.3536], ["O", 0.0007, 0.7501, 0.5016], ["Hf", 0.8948, 0.4805, 0.3439], ["O", 0.4646, 0.709, 0.4558], ["O", 0.2481, 0.2458, 0.5798], ["Hf", 0.6686, 0.8096, 0.7131], ["O", 0.2131, 0.9269, 0.4341], ["O", 0.9772, 0.4177, 0.4033], ["Hf", 0.6378, 0.681, 0.5814], ["O", 0.2637, 0.8341, 0.6765], ["Hf", 0.541, 0.0632, 0.527], ["O", 0.7273, 0.4932, 0.3423], ["O", 0.6227, 0.5718, 0.5038], ["Hf", 0.8351, 0.3748, 0.7635], ["O", 0.7121, 0.384, 0.6854], ["O", 0.4796, 0.3407, 0.8906], ["O", 0.9531, 0.3935, 0.8405], ["O", 0.3759, 0.1842, 0.3819], ["O", 0.8117, 0.8166, 0.7581], ["Hf", 0.4538, 0.5241, 0.4598], ["N", 0.3701, 0.8267, 0.5525], ["Hf", 0.3193, 0.1329, 0.4596], ["O", 0.5295, 0.2507, 0.3102], ["O", 0.2764, 0.1383, 0.2745], ["Hf", 0.6461, 0.6158, 0.3299], ["Hf", 0.8357, 0.2099, 0.4388], ["O", 0.5094, 0.4981, 0.2763], ["O", 0.3785, 0.6966, 0.8709], ["N", 0.2471, 0.4677, 0.46], ["Hf", 0.6111, 0.1903, 0.6518], ["Hf", 0.549, 0.8785, 0.4059], ["Hf", 0.6554, 0.4165, 0.5278], ["N", 0.0021, 0.6614, 0.3848], ["O", 0.5133, 0.006, 0.6999], ["O", 0.9156, 0.5692, 0.7662], ["Hf", 0.82, 0.9481, 0.3414], ["O", 0.6144, 0.2481, 0.5723], ["Hf", 0.2825, 0.6226, 0.5175], ["Hf", 0.0366, 0.2746, 0.8147], ["O", 0.1292, 0.0707, 0.4888], ["Hf", 0.9658, 0.5647, 0.4688], ["O", 0.351, 0.0561, 0.5326], ["Hf", 0.5105, 0.2991, 0.8159], ["O", 0.3399, 0.315, 0.4796], ["O", 0.6106, 0.8863, 0.7822], ["O", 0.1256, 0.8732, 0.7586], ["O", 0.2148, 0.5929, 0.3487], ["O", 0.5116, 0.4677, 0.3874], ["O", 0.9678, 0.7648, 0.6736], ["Hf", 0.385, 0.3239, 0.3136], ["O", 0.1052, 0.6272, 0.5476], ["Hf", 0.2661, 0.0929, 0.6087], ["O", 0.6182, 0.768, 0.3554], ["O", 0.4608, 0.0077, 0.2477], ["Hf", 0.2438, 0.5116, 0.7211], ["O", 0.4857, 0.9772, 0.455], ["Hf", 0.4148, 0.8221, 0.6326], ["O", 0.4422, 0.6682, 0.7375], ["O", 0.4149, 0.9541, 0.7944], ["Hf", 0.9786, 0.6998, 0.5965], ["O", 0.674, 0.656, 0.668], ["O", 0.0884, 0.2222, 0.8823], ["Hf", 0.3847, 0.0445, 0.3129], ["Hf", 0.9889, 0.9205, 0.7219], ["Hf", 0.2429, 0.2356, 0.7249], ["O", 0.9346, 0.3812, 0.5042], ["O", 0.3869, 0.4189, 0.6873], ["O", 0.9602, 0.0904, 0.5439], ["O", 0.7398, 0.2733, 0.3802], ["O", 0.8401, 0.7497, 0.5746], ["O", 0.8885, 0.2381, 0.6166], ["O", 0.5393, 0.2495, 0.4715], ["Hf", 0.59, 0.4621, 0.6853], ["Hf", 0.0709, 0.6885, 0.7204], ["O", 0.8922, 0.8645, 0.4313], ["O", 0.3001, 0.6013, 0.6425], ["Hf", 0.2157, 0.8493, 0.5118], ["O", 0.0228, 0.2289, 0.4354], ["O", 0.1555, 0.4178, 0.5622], ["H", 0.7053, 0.0111, 0.2613], ["H", 0.504, 0.0789, 0.2207], ["H", 0.0317, 0.4952, 0.2465], ["H", 0.1805, 0.0928, 0.2847], ["H", 0.0103, 0.4878, 0.8494], ["H", 0.4149, 0.6756, 0.9027], ["H", 0.1703, 0.2386, 0.9001], ["H", 0.5345, 0.3893, 0.9219]]}, "structure_after_r2scan": {"lattice_angstrom": [[11.424, 0.0, 0.0], [-5.712, 9.894, 0.0], [0.0, 0.0, 24.135]], "sites_fractional": [["W", 0.1319, 0.6687, 0.0783], ["Se", 0.7985, 0.3341, 0.0087], ["Se", 0.7971, 0.3336, 0.1477], ["W", 0.2978, 0.0008, 0.0783], ["Se", 0.9653, 0.6679, 0.009], ["Se", 0.9646, 0.6676, 0.1476], ["W", 0.131, 0.1679, 0.0786], ["Se", 0.7985, 0.8348, 0.0088], ["Se", 0.7984, 0.8344, 0.148], ["W", 0.2985, 0.5013, 0.0784], ["Se", 0.9642, 0.1676, 0.0094], ["Se", 0.9645, 0.1675, 0.1481], ["W", 0.4643, 0.8345, 0.0782], ["Se", 0.1311, 0.5009, 0.0093], ["Se", 0.1317, 0.5013, 0.1472], ["W", 0.4646, 0.3351, 0.0777], ["Se", 0.1311, 0.0013, 0.0092], ["Se", 0.1307, 0.0004, 0.1475], ["W", 0.6322, 0.6688, 0.0783], ["Se", 0.2971, 0.3345, 0.009], ["Se", 0.2987, 0.3348, 0.1476], ["W", 0.7989, 0.0008, 0.0783], ["Se", 0.4648, 0.6678, 0.0093], ["Se", 0.4653, 0.6684, 0.1477], ["W", 0.6315, 0.168, 0.0778], ["Se", 0.298, 0.8347, 0.0088], ["Se", 0.2983, 0.8348, 0.1478], ["W", 0.799, 0.5006, 0.0781], ["Se", 0.4642, 0.1672, 0.0087], ["Se", 0.4645, 0.1697, 0.1463], ["W", 0.9642, 0.834, 0.0782], ["Se", 0.633, 0.5026, 0.0094], ["Se", 0.6324, 0.5013, 0.147], ["W", 0.964, 0.3337, 0.0785], ["Se", 0.6318, 0.0009, 0.0089], ["Se", 0.6324, 0.0009, 0.1467], ["O", 0.5752, 0.4496, 0.7651], ["Hf", 0.611, 0.3279, 0.3886], ["Hf", 0.9348, 0.8986, 0.5072], ["O", 0.7397, 0.1125, 0.5094], ["O", 0.1958, 0.8859, 0.3214], ["Hf", 0.2247, 0.7512, 0.3718], ["N", 0.6534, 0.2454, 0.8004], ["O", 0.2306, 0.3793, 0.779], ["O", 0.0309, 0.0225, 0.3406], ["O", 0.1488, 0.3241, 0.6689], ["Hf", 0.9841, 0.4239, 0.5819], ["O", 0.7602, 0.193, 0.7064], ["O", 0.8507, 0.7707, 0.3219], ["O", 0.2144, 0.6987, 0.4538], ["N", 0.1692, 0.0671, 0.6762], ["O", 0.1402, 0.8917, 0.5787], ["O", 0.5798, 0.7865, 0.6292], ["O", 0.5741, 0.4617, 0.5952], ["Hf", 0.3333, 0.0014, 0.7243], ["O", 0.7743, 0.4685, 0.4516], ["O", 0.3453, 0.168, 0.7729], ["O", 0.4287, 0.5708, 0.5503], ["Hf", 0.1415, 0.254, 0.501], ["O", 0.243, 0.3345, 0.3396], ["Hf", 0.1581, 0.4125, 0.3856], ["O", 0.6033, 0.0174, 0.602], ["Hf", 0.0276, 0.8587, 0.3694], ["O", 0.7874, 0.9966, 0.2721], ["N", 0.7496, 0.0253, 0.3985], ["Hf", 0.3131, 0.4288, 0.6095], ["O", 0.8523, 0.5049, 0.5608], ["Hf", 0.9359, 0.1849, 0.6936], ["Hf", 0.7894, 0.0267, 0.5817], ["N", 0.4307, 0.1554, 0.6584], ["O", 0.0472, 0.1322, 0.7531], ["O", 0.0147, 0.378, 0.7367], ["Hf", 0.4066, 0.7681, 0.7961], ["O", 0.8449, 0.1461, 0.7886], ["O", 0.021, 0.5672, 0.6475], ["O", 0.7379, 0.8618, 0.5342], ["O", 0.9683, 0.4674, 0.2692], ["Hf", 0.6415, 0.0703, 0.7713], ["N", 0.8368, 0.9835, 0.6681], ["O", 0.2113, 0.6512, 0.7607], ["O", 0.4245, 0.8984, 0.3517], ["O", 0.0068, 0.7475, 0.4989], ["Hf", 0.9028, 0.4794, 0.3415], ["O", 0.4698, 0.7065, 0.4556], ["O", 0.259, 0.2494, 0.5755], ["Hf", 0.6736, 0.8074, 0.7117], ["O", 0.2141, 0.9252, 0.4304], ["O", 0.9824, 0.4175, 0.4025], ["Hf", 0.6432, 0.6764, 0.5796], ["O", 0.2674, 0.8331, 0.6745], ["Hf", 0.5428, 0.0546, 0.5264], ["O", 0.738, 0.4962, 0.3402], ["O", 0.6261, 0.5683, 0.5004], ["Hf", 0.8356, 0.3759, 0.7595], ["O", 0.7183, 0.3805, 0.6831], ["O", 0.487, 0.3396, 0.8897], ["O", 0.9487, 0.3878, 0.8382], ["O", 0.3885, 0.1744, 0.3792], ["O", 0.8177, 0.8157, 0.7556], ["Hf", 0.4594, 0.5211, 0.4566], ["N", 0.3773, 0.8288, 0.5512], ["Hf", 0.3265, 0.1327, 0.4569], ["O", 0.5382, 0.2619, 0.3072], ["O", 0.284, 0.1384, 0.2725], ["Hf", 0.6568, 0.6186, 0.328], ["Hf", 0.8395, 0.2089, 0.4376], ["O", 0.5189, 0.5059, 0.2738], ["O", 0.3831, 0.7005, 0.8702], ["N", 0.2505, 0.4671, 0.4579], ["Hf", 0.6193, 0.1859, 0.6487], ["Hf", 0.5544, 0.8769, 0.4047], ["Hf", 0.6639, 0.4151, 0.5264], ["N", 0.0108, 0.6593, 0.3824], ["O", 0.5203, 0.0012, 0.6982], ["O", 0.9156, 0.57, 0.7629], ["Hf", 0.8293, 0.9462, 0.3433], ["O", 0.6253, 0.2439, 0.569], ["Hf", 0.2906, 0.6225, 0.5151], ["Hf", 0.0348, 0.2718, 0.8144], ["O", 0.1352, 0.0681, 0.4872], ["Hf", 0.9732, 0.5613, 0.4656], ["O", 0.3569, 0.0553, 0.5292], ["Hf", 0.5149, 0.2995, 0.8147], ["O", 0.3393, 0.3116, 0.4727], ["O", 0.6108, 0.88, 0.78], ["O", 0.13, 0.8771, 0.7553], ["O", 0.2203, 0.5886, 0.3459], ["O", 0.5204, 0.4668, 0.3844], ["O", 0.9738, 0.7678, 0.67], ["Hf", 0.397, 0.329, 0.309], ["O", 0.112, 0.6246, 0.5443], ["Hf", 0.2688, 0.0913, 0.6055], ["O", 0.6271, 0.7668, 0.3573], ["O", 0.4966, 0.036, 0.2505], ["Hf", 0.2401, 0.5125, 0.7199], ["O", 0.4891, 0.9762, 0.4531], ["Hf", 0.4206, 0.8211, 0.632], ["O", 0.4385, 0.66, 0.7367], ["O", 0.4181, 0.9511, 0.7922], ["Hf", 0.9851, 0.6978, 0.5941], ["O", 0.6762, 0.6519, 0.6672], ["O", 0.0855, 0.2209, 0.8818], ["Hf", 0.3913, 0.0472, 0.3122], ["Hf", 0.9925, 0.9245, 0.7176], ["Hf", 0.2451, 0.237, 0.7249], ["O", 0.9358, 0.3746, 0.5027], ["O", 0.3921, 0.4072, 0.6824], ["O", 0.9671, 0.089, 0.5422], ["O", 0.7455, 0.2724, 0.3783], ["O", 0.8445, 0.7435, 0.5719], ["O", 0.8905, 0.2356, 0.6152], ["O", 0.5433, 0.2568, 0.4695], ["Hf", 0.596, 0.4592, 0.683], ["Hf", 0.073, 0.6924, 0.7189], ["O", 0.8986, 0.865, 0.4293], ["O", 0.3016, 0.6005, 0.6409], ["Hf", 0.2206, 0.8482, 0.5081], ["O", 0.0255, 0.2261, 0.433], ["O", 0.1566, 0.4135, 0.5596], ["H", 0.7119, 0.0075, 0.2618], ["H", 0.5644, 0.1227, 0.2364], ["H", 0.0532, 0.5, 0.2505], ["H", 0.1878, 0.0939, 0.2822], ["H", 0.9835, 0.4671, 0.8611], ["H", 0.414, 0.6731, 0.9019], ["H", 0.1515, 0.2261, 0.9077], ["H", 0.5263, 0.3936, 0.9222]]}, "definitions": "The barrier for holes is the channel's valence edge less the insulator's, and that for electrons is the insulator's conduction edge less the channel's. By our own rule, the glass's valence edge passes over one filled level for every 20 anions, which in oxides usually puts it 0.2 to 0.7 eV under the highest, and with nitrogen can put it further. Its conduction edge passes over up to as many empty levels that are spread over fewer than ten atoms.", "run_times": ["r²SCAN and HSE06 on the channel in our DFT code, 2 runs (3 to 12 atoms): 24 to 45 s each on 16 vCPUs (AMD EPYC, Intel Xeon).", "melt, quench and vibrations of the glass with PET-MAD, 6 runs (99 atoms): 1,754 to 2,446 s each on 4 vCPUs (AMD EPYC).", "r²SCAN relaxation of the glass in our DFT code, 6 runs (99 atoms): 129 to 827 s each on 16 vCPUs (AMD EPYC, Intel Xeon).", "levels of the glass in our DFT code, once with HSE06 and twice with dielectric-dependent PBE0, 6 runs (99 atoms): 423 to 873 s each on 16 vCPUs (AMD EPYC, Intel Xeon).", "melt and quench of the film with PET-MAD, 16 runs (131 atoms): 1,026 to 1,591 s each on 4 vCPUs (AMD EPYC, Intel Xeon).", "relaxation of the sheet on the film with PET-MAD and D3, 16 runs (167 atoms): 331 to 886 s each on 4 vCPUs (AMD EPYC).", "r²SCAN+rVV10 relaxation of the stack in our DFT code, 16 runs (167 atoms): 111 to 296 s each on 16 vCPUs (AMD EPYC, Intel Xeon)."]}